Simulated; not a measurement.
{"formula": "Ca2Ge7O16", "space_group": "P-4b2", "property": "Seebeck coefficient against doping and temperature", "of": {"carriers": "holes"}, "method": {"name": "Boltzmann equation at a constant relaxation time, on r²SCAN's bands with spin–orbit coupling", "program": "The DFT code and BoltzTraP2 26.3.1", "known_error": "In our only tests with gaps over 1 eV in r²SCAN, on three oxides and TiCoSb, whose gaps reach 2.2 eV, it fell short of all 14 measured coefficients, typically by a third. Our checks add no k-points between the lines that a note describes, so a value can occasionally be off by several times what they show, above all where many bands cross near an edge, as in a supercell."}, "notes": ["Each mass is that of one parabolic band with as many holes and the same conductivity or Seebeck coefficient.", "The values without an axis are for grains of all orientations side by side.", "While one sign of carrier conducts, the coefficient depends on how the relaxation time changes with energy, and not on its length. The second set of values has scattering in proportion to the density of states, which in doped crystals missed measurements by more, nearly always falling short, and sometimes had the wrong sign.", "Doping only moves the Fermi level in the static crystal's bands, which is crude at 10²¹ per cm³. Phonon drag and polarons are left out, and whether the crystal can be so doped or so heated isn't calculated.", "The remaining notes are on the crystal's structure and ground state.", "The gap in r²SCAN is typically 20 to 30% too narrow, by our tests."], "caution": "Some of these results are doubtful; see the notes after them.", "structure": {"cell": {"a": 11.372, "c": 4.651}, "sites": [["Ca", "4g", 0.1648, 0.6648, 0], ["Ge", "2d", 0, 0.5, 0.5], ["Ge", "4g", 0.3664, 0.8664, 0], ["Ge", "8i", 0.0666, 0.1875, 0.4904], ["O", "8i", 0.001, 0.3833, 0.2519], ["O", "8i", 0.0279, 0.2806, 0.7759], ["O", "8i", 0.0678, 0.8598, 0.3387], ["O", "8i", 0.1698, 0.2343, 0.2311]], "relaxed_in": "r²SCAN", "starting_structure": "a measured one from the Crystallography Open Database"}, "values": {"net_doping_per_cm3": [1e+18, 1e+19, 1e+20, 1e+21], "seebeck_coefficient_microvolt_per_K": {"300 K": [761, 563, 365, 170], "600 K": [834, 636, 438, 242], "900 K": [864, 666, 467, 269]}, "seebeck_coefficient_with_scattering_by_density_of_states_microvolt_per_K": {"300 K": [725, 527, 330, 148], "600 K": [828, 630, 432, 241], "900 K": [873, 675, 477, 281]}, "seebeck_coefficient_by_axis_microvolt_per_K": {"a": {"300 K": [733, 535, 336, 139], "600 K": [797, 598, 400, 203], "900 K": [830, 632, 434, 236]}, "c": {"300 K": [793, 594, 396, 200], "600 K": [860, 661, 463, 266], "900 K": [882, 683, 484, 285]}}, "conductivity_over_relaxation_time_1e18_per_ohm_m_s": {"300 K": [0.0027, 0.027, 0.26, 2.3], "600 K": [0.0018, 0.018, 0.18, 1.7], "900 K": [0.0016, 0.016, 0.16, 1.5]}, "conductivity_over_relaxation_time_by_axis_1e18_per_ohm_m_s": {"a": {"300 K": [0.0021, 0.021, 0.21, 1.7], "600 K": [0.0011, 0.011, 0.11, 0.99], "900 K": [0.00081, 0.0081, 0.08, 0.74]}, "c": {"300 K": [0.0037, 0.037, 0.37, 3.5], "600 K": [0.0033, 0.033, 0.33, 3.2], "900 K": [0.0031, 0.031, 0.31, 3.0]}}, "fermi_level_below_the_valence_band_top_eV": {"300 K": [-0.18, -0.12, -0.06, 0.01], "600 K": [-0.41, -0.29, -0.17, -0.04], "900 K": [-0.65, -0.47, -0.29, -0.1]}, "conductivity_mass_in_electron_masses": {"300 K": [11, 11, 11, 12], "600 K": [15, 15, 15, 16], "900 K": [18, 18, 18, 19]}, "seebeck_mass_in_electron_masses": {"300 K": [7.9, 7.9, 7.9, 7.4], "600 K": [7.0, 7.0, 7.0, 6.8], "900 K": [5.9, 5.9, 5.9, 5.7]}, "highest_power_factor_over_relaxation_time_1e10_W_per_m_K2_s": {"300 K": 6.7, "600 K": 10, "900 K": 11}, "doping_at_that_power_factor_per_cm3": {"300 K": 8e+20, "600 K": 1e+21, "900 K": 1e+21}, "seebeck_coefficient_at_that_power_factor_microvolt_per_K": {"300 K": 189, "600 K": 242, "900 K": 269}, "gap_of_these_bands_eV": 3.85}, "ground_state": {"method": "r²SCAN", "program": "dft", "energy_above_hull_meV_per_atom": 2, "magnetic_order": "none"}, "notes_on_the_results": {"notes": ["The holes are so heavy that they may hop rather than move in bands, which the calculation assumes.", "The bands have a gap of 3.85 eV, against a gap of 3.85 eV without spin–orbit coupling.", "Within 0.3 eV of their top, the valence bands have maxima at a point near k = (0.5, 0.5, 0.21) (2 valleys), at A (one valley, 0.04 eV lower), at a point near k = (0, 0, 0.24) (2 valleys, 0.05 eV lower), at Γ (one valley, 0.05 eV lower) and further off at other points. Here k is in the reciprocal axes of the conventional cell. Valleys with a barrier of under 15 meV between them count as one. Where two bands cross, the interpolation can make the crossing look like a valley.", "The sums count the calculated bands' states within 1.2 eV of the band edges, with BoltzTraP2's limit on the Fermi function's argument (fd._FD_XMAX) set to 60. For the second set, our script finds the mean squared velocity at each energy in bins of 0.005 meV, on up to eight randomly shifted k-meshes.", "BoltzTraP2 interpolated the bands from 152 k-points that symmetry leaves distinct, and misses further points near the edges by about 2 meV. The crystal's lattice planes lie up to 11.4 Å apart, so each k-point near a band edge was put on a line of 12 across the zone, at right angles to those planes. As a check, the sums were repeated with lines of half as many, with other random shifts. That changes the given tables of Seebeck coefficients and conductivities by 5% or less, with a coefficient's size taken as at least 86 μV/K and at most 500.", "The highest power factor is sought among the dopings of 10¹⁷ to 10²¹ per cm³ that give the coefficient the carriers' own sign, and leave the Fermi level within 0.5 eV of the gap. At 600 and 900 K it is still rising at one of those limits."]}, "run_times": {"this_property": ["r²SCAN+SOC single point with band energies, 3 runs (50 atoms, 16 k-points): from 90 s (bands at 17 k-points) to 4.1 min (bands at 57 k-points) on 16 vCPUs, summing to 7.1 min.", "r²SCAN+SOC single point with band energies, 2 runs (50 atoms, 16 k-points): 5.4 min (bands at 55 k-points) and 11 min (bands at 54 k-points) on 16 vCPUs (Intel Xeon).", "BoltzTraP2, band interpolation and Boltzmann transport, 2 runs (50 atoms, 60 bands): 36 s (105 irreducible k-points) and 44 s (152 irreducible k-points) on 4 vCPUs (AMD EPYC).", "BoltzTraP2, band interpolation and search for valleys (50 atoms, 60 bands, 49 irreducible k-points): 2 s on 4 vCPUs (Intel Xeon).", "Together these used 6.5 vCPU-hours."]}}